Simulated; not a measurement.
{"formula": "CaMn7O12", "space_group": "Im-3", "property": "orbital make-up of the electronic states", "method": {"name": "r²SCAN+U (U = 1.7 eV on Mn), with Löwdin's projections of the states", "program": "our DFT code", "known_error": "In our tests on eleven compounds of Cr to Ni, VASP's U, which acts on other orbitals than our DFT code's, gave the d states 1 to 9 points more of the valence edge, in one made the lowest empty state another band's, and moved the d states' centre up by up to 0.4 eV and the anion's p down by up to 0.6 in the five where those were compared, while another choice of orbitals often changes a share by 10 to 60% of itself."}, "notes": ["Our DFT code projects the states on free atoms' orbitals, made orthogonal by Löwdin's method, and our own script averages over energy, so counts and shares are approximate.", "A shell's centre is the mean energy of the middle 80% of its filled states, over all its element's atoms, and its marks are the means around their 10% and 90% points. Its count includes its share of the bonds, so a formally empty shell has one too.", "What a shell has below the lowest energy that is counted, as in the 2s bands of N, O and F, is left out, so its count can be short.", "Energies are from the Fermi level, and states are counted down to −12 eV. A shell may have gaps between its marks, so its centre is a mean and needn't be a level. Weight in a distant band can pull a mark far out, and the centre too.", "The U lowers the filled states of the shell that it acts on and raises the empty ones, so these figures depend on its size.", "Densities of states are of both spins, and are converged to about 5%, except beside narrow peaks and in dips. Those at the Fermi level are averaged over about 0.1 eV, so beside a steep edge they take in its tail.", "The rest of the states lies in shells that aren't named, such as most elements' outer s, or in no orbital, as between the atoms. Most metals' empty p shells aren't projected on, so their neighbours' counts and shares take in part of that weight.", "The empty d shell of Ca is projected on for the shares, and not for the counts.", "The d shell of Ca is wide enough to take in part of the neighbours' states, so its weight at the Fermi level can be too high.", "The remaining notes are on the crystal's structure and ground state.", "r²SCAN+U can choose the wrong magnetic order, or give one to a crystal that really has none."], "caution": "The crystal's structure or ground state is in some doubt; see the notes after the results.", "values": {"filled_shells": {"Mn 3d": {"electrons_per_atom": 4.9, "centre_eV": -4.69, "lower_mark_eV": -6.9, "upper_mark_eV": -2.0}, "O 2p": {"electrons_per_atom": 5.1, "centre_eV": -4.38, "lower_mark_eV": -6.8, "upper_mark_eV": -2.1}}, "states_at_the_fermi_level_per_eV_per_atom": 0.12, "mean_states_per_eV_per_atom_in_ranges_from_the_fermi_level": {"−1.5 to 0 eV": 0.1, "−0.3 to 0 eV": 0.14, "0 to 0.3 eV": 0.12, "0 to 1.5 eV": 0.17}, "shares_at_the_fermi_level_percent": {"Mn 3d": 53, "O 2p": 39, "the rest": 8}, "states_at_the_fermi_level_per_eV_per_atom_of_its_element": {"Ca 3d": 0.005, "Mn 3d": 0.18, "O 2p": 0.08}}, "structure": {"cell": {"a": 7.388}, "sites": [["Ca", "2a", 0, 0, 0], ["Mn", "6b", 0, 0.5, 0.5], ["Mn", "8c", 0.25, 0.25, 0.25], ["O", "24g", 0, 0.1783, 0.309]], "relaxed_in": "r²SCAN+U (U = 1.7 eV on Mn)", "starting_structure": "a calculated one from the Materials Project"}, "ground_state": {"method": "r²SCAN+U", "program": "our DFT code", "energy_above_hull_meV_per_atom": 0, "magnetic_order": "ferromagnetic", "kind_of_order_is_decided_in_this_method": false}, "notes_on_the_results": {"notes": ["Within 1.5 eV of the Fermi level the density of states, per eV and atom and averaged over about 0.1 eV, is highest (0.33) at +1.45 eV. Unaveraged, it is under 0.002, as in a gap or a very light band, from about −1.47 to −1.02 eV.", "The remaining notes are on the crystal's structure and ground state.", "The Mn ions lie on a symmetry axis and, by a rough count from the net moment, may have their d level partly filled, and no run started from a Jahn–Teller distortion that alternates from ion to ion. So r²SCAN+U could have missed a gap that needs such a distortion, or an order of the orbitals or charges.", "The electrons with a U may settle in several states, and this is the lowest that a search found in this cell.", "The ground state's Fermi level lies about 1.0 eV above a gap of about 0.5 eV, with 3 electrons between them for every 20 atoms.", "The crystal comes out as a metal with its U, which suits insulators: a U favours moments, and an order of charges or orbitals that would open a gap can be missed."]}, "run_times": {"this_property": ["Our DFT code, r²SCAN+U single point with density of states, 2 runs (20 atoms, 7×7×7 k-mesh, 13×13×13 k-mesh for the density of states, spin-polarised): 38 to 39 s each on 16 vCPUs (AMD EPYC).", "Of these, the runs added for the analysis of the shells (methods run: r²SCAN+U) used 10 vCPU-minutes.", "Of these, the runs added for the analysis of the Fermi level (methods run: r²SCAN+U) used 10 vCPU-minutes.", "A calculation may also rest on runs that weren't added for it."]}}